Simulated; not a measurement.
{"formula": "Sc3RhGaAl2Si2", "space_group": "Amm2", "property": "plasma frequency and Fermi velocity", "method": {"name": "r²SCAN", "program": "The DFT code and BoltzTraP2 26.3.1", "known_error": "In our tests on 28 metals, its plasma frequencies missed the measured ones by 13% in the median and were mostly too high, most of all in the magnets Fe and FeSn, at 1.7 and 2.6 times the measured."}, "notes": ["BoltzTraP2 interpolated the bands from 235 irreducible k-points. The sums over the Fermi surface are at 300 K, without spin–orbit coupling. The plasma frequency is Drude's, unscreened. All electrons are taken to have one mean free path λ, which isn't calculated. Correlations that make electrons heavier are left out."], "values": {"plasma_frequency_eV": 2.81, "rms_fermi_velocity_1e5_m_per_s": 4.12, "resistivity_times_mean_free_path_1e-16_ohm_m2": 27.2, "lowest_plasma_frequency_eV": 2.77, "highest_plasma_frequency_eV": 2.84, "resistivity_times_mean_free_path_along_best_axis_1e-16_ohm_m2": 23.2, "resistivity_times_mean_free_path_along_worst_axis_1e-16_ohm_m2": 30.7}, "structure": {"cell": {"a": 4.052, "b": 11.366, "c": 6.596}, "sites": [["Sc", "2a", 0, 0, 0], ["Sc", "4d", 0, 0.2088, 0.3715], ["Rh", "2a", 0, 0, 0.5852], ["Ga", "2b", 0.5, 0, 0.3356], ["Al", "4e", 0.5, 0.1191, 0.7013], ["Si", "4e", 0.5, 0.1677, 0.0803]], "relaxed_in": "r²SCAN", "starting_structure": "a calculated one from the Open Quantum Materials Database"}, "ground_state": {"method": "r²SCAN", "program": "dft", "energy_above_hull_meV_per_atom": 0, "magnetic_order": "none"}, "notes_on_the_results": {"notes": ["The plasma frequency is 2.84 eV along a, 2.82 along b and 2.77 along c, with a root mean square of 2.81. On their own k-mesh, these sums have 0.30 states per eV and atom at the Fermi level.", "The resistivity times λ is 23.2 × 10⁻¹⁶ Ω m² along a, 28.9 along b and 30.7 along c, with a harmonic mean of 27.2."]}, "run_times": {"this_property": ["r²SCAN single point with band energies (9 atoms, 300 k-points, bands at 92 k-points): 23 s on 4 vCPUs (AMD EPYC).", "r²SCAN single point with band energies, 2 runs (9 atoms, 300 k-points): 14 s (bands at 235 k-points) and 16 s (bands at 320 k-points) on 16 vCPUs (AMD EPYC).", "BoltzTraP2, band interpolation and Boltzmann transport, 2 runs (9 atoms, 6 bands): 3 s (235 irreducible k-points) and 4 s (92 irreducible k-points) on 4 vCPUs (AMD EPYC).", "Together these used 10 vCPU-minutes."]}}